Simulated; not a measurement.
{"formula": "Zr5N2", "space_group": "C2/c", "property": "plasma frequency and Fermi velocity", "method": {"name": "r²SCAN", "program": "The DFT code and BoltzTraP2 26.3.1", "known_error": "In our tests on 28 metals, its plasma frequencies missed the measured ones by 13% in the median and were mostly too high, most of all in the magnets Fe and FeSn, at 1.7 and 2.6 times the measured."}, "notes": ["BoltzTraP2 interpolated the bands from 1826 irreducible k-points. The sums over the Fermi surface are at 300 K, without spin–orbit coupling. The plasma frequency is Drude's, unscreened. All electrons are taken to have one mean free path λ, which isn't calculated. Correlations that make electrons heavier are left out."], "values": {"plasma_frequency_eV": 2.17, "rms_fermi_velocity_1e5_m_per_s": 2.33, "resistivity_times_mean_free_path_1e-16_ohm_m2": 26.3, "lowest_plasma_frequency_eV": 2.01, "highest_plasma_frequency_eV": 2.39, "resistivity_times_mean_free_path_along_best_axis_1e-16_ohm_m2": 20.9, "resistivity_times_mean_free_path_along_worst_axis_1e-16_ohm_m2": 32.0}, "structure": {"cell": {"a": 14.502, "b": 5.528, "c": 6.243, "beta": 104.08}, "sites": [["Zr", "4e", 0, 0.0798, 0.25], ["Zr", "8f", 0.1029, 0.436, 0.9762], ["Zr", "8f", 0.2045, 0.0678, 0.6354], ["N", "8f", 0.1499, 0.2454, 0.3029]], "relaxed_in": "r²SCAN", "starting_structure": "a calculated one from the Alexandria database"}, "ground_state": {"method": "r²SCAN", "program": "dft", "energy_above_hull_meV_per_atom": 17, "magnetic_order": "none"}, "notes_on_the_results": {"notes": ["The plasma frequency is 2.39 eV at 17° from the normal to the ab plane, 2.08 at 17° from a and 2.01 along b, with a root mean square of 2.17.", "The resistivity times λ is 20.9 × 10⁻¹⁶ Ω m² at 16° from the normal to the ab plane, 28.7 along b and 32.0 at 16° from a, with a harmonic mean of 26.3."]}, "run_times": {"this_property": ["r²SCAN single point with band energies, 8 runs (14 atoms, 200 k-points): from 18 s (bands at 104 k-points) to 35 s (bands at 913 k-points) on 16 vCPUs (AMD EPYC), summing to 3.6 min.", "BoltzTraP2, band interpolation and Boltzmann transport, 4 runs (14 atoms, 9 bands): from 3 s (104 irreducible k-points) to 17 s (1,826 irreducible k-points) on 4 vCPUs (AMD EPYC), summing to 29 s.", "Together these used 60 vCPU-minutes."]}}